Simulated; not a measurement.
{"formula": "Mn2Al", "space_group": "Cmcm", "property": "magnetic ground state among collinear orders", "method": {"name": "r²SCAN", "program": "dft", "known_error": "On metals of V to Ni other than oxides and halides in our tests, it told rightly whether a magnet has a net moment or is an antiferromagnet in 82 of 96, made strong magnets' net moments 14% too large on average, and gave moments to 13 of 22 that have no magnetic order. Its competing phases and elements may have used any of our builds. Put on one zero, their energies agreed within 0.13 meV per atom in nine of ten, but about one magnetic run in fifty ended in another state."}, "notes": ["The moments are spins alone, and a site's is that within a sphere whose radius is about 0.4 of its atom's shortest bond.", "A label such as Mn1 counts that element's sites, in the structure's order.", "The polarisation is averaged over about 0.1 eV.", "Moments that are too large can reverse the polarisation's sign, as they do in iron.", "In our tests r²SCAN made most magnetic metals' net moments too large, a few by over half. A weak moment can be several times too large, and even a large one may not be real.", "r²SCAN's large moments on Mn made several metals' volumes over 5% too large in our tests."], "caution": "Some of these results are doubtful; see the notes after them.", "structure": {"cell": {"a": 3.835, "b": 11.358, "c": 3.905}, "sites": [["Mn", "4c", 0, 0.0844, 0.25], ["Mn", "4c", 0, 0.7507, 0.25], ["Al", "4c", 0, 0.4176, 0.25]], "relaxed_in": "r²SCAN", "starting_structure": "a calculated one from the Alexandria database"}, "values": {"magnetic_order": "ferrimagnetic", "kind_of_order_is_decided_in_this_method": true, "net_moment_μB_per_formula_unit": 0.41, "magnetisation_T": 0.11, "site_moments_μB": {"Mn1": -3.28, "Mn2": 3.65}, "spin_polarisation_at_fermi_level_percent": 29, "list_of_orders": [{"order": "the ground state's order (spins opposed in all of the Mn1–Mn2 pairs at 2.70 Å, none of the Mn1–Mn1 pairs at 2.74 Å and all of the Mn1–Mn2 pairs at 3.79 Å)", "energy_meV_per_magnetic_atom": -120}, {"order": "spins opposed in all of the Mn1–Mn2 pairs at 2.70 Å, all of the Mn1–Mn1 pairs at 2.74 Å and none of the Mn1–Mn2 pairs at 3.79 Å", "energy_meV_per_magnetic_atom": -87}, {"order": "spins opposed in half of the Mn1–Mn2 pairs at 2.70 Å, all of the Mn1–Mn1 pairs at 2.74 Å and none of the Mn1–Mn2 pairs at 3.79 Å", "energy_meV_per_magnetic_atom": -45}, {"order": "parallel spins", "energy_meV_per_magnetic_atom": 0}]}, "ground_state": {"method": "r²SCAN", "program": "dft", "energy_above_hull_meV_per_atom": 29}, "notes_on_the_results": {"notes": ["By their coarse meshes of k-points, the list's energies can be several meV off.", "The crystal's relaxation moved far from the starting structure.", "Spins are opposed in all of the Mn1–Mn2 pairs at 2.70 Å and in none of the Mn1–Mn1 pairs at 2.74 Å.", "This is the lowest state found from 32 collinear starts. The list's distances and energies, per Mn, are from rougher runs with fewer k-points, on one structure close to the final one. With the two compared states relaxed and with the full k-points, this state lies 80 meV per Mn below parallel spins. The list leaves out further states, from −38 up."]}}